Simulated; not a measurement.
{"formula": "Rb2GdYSe4", "space_group": "P-3m1", "property": "orbital make-up of the electronic states", "method": {"name": "r²SCAN+rVV10, with Löwdin's projections of the states", "program": "our DFT code", "known_error": "In our tests on 61 crystals, our DFT code and VASP agreed within 0.05 eV on a centre and 1 point on a share nine times in ten, but another choice of orbitals often changes a share by 10 to 60% of itself, and typically moves a centre by 0.1 eV, or by 0.3 for an early metal's d and 0.7 for a metal's p."}, "notes": ["Our DFT code projects the states on free atoms' orbitals, made orthogonal by Löwdin's method, and our own script averages over energy, so counts and shares are approximate.", "A shell's centre is the mean energy of the middle 80% of its filled states, over all its element's atoms, and its marks are the means around their 10% and 90% points. Its count includes its share of the bonds, so a formally empty shell has one too.", "r²SCAN puts Gd's filled 4f states about 3 eV too high, and its empty ones too low.", "Energies are from the valence-band top, and states are counted down to −12 eV, or −17 for Rb 4p, Gd 5d, Y 4d and Se 4p. A shell may have gaps between its marks, so its centre is a mean and needn't be a level. Weight in a distant band can pull a mark far out, and the centre too.", "The shares of the highest filled and the lowest empty state are means over any states that are degenerate with them. Those within 0.3 eV can differ, since a flatter band nearby can outweigh that state.", "The rest of the states lies in shells that aren't named, such as most elements' outer s, or in no orbital, as between the atoms. Most metals' empty p shells aren't projected on, so their neighbours' counts and shares take in part of that weight.", "The d shells of Gd and Y are wide enough to take in part of the neighbours' states, so their weight in the filled states can be too high.", "These states are calculated without spin–orbit coupling, which would split Gd 4f, Rb 4p and Se 4p.", "The remaining notes are on the crystal's structure and ground state.", "The gap in r²SCAN+rVV10 is typically 20 to 30% too narrow, by our tests.", "r²SCAN+rVV10 can choose the wrong magnetic order, or give one to a crystal that really has none."], "values": {"filled_shells": {"Rb 4p": {"electrons_per_atom": 6.0, "centre_eV": -10.44, "lower_mark_eV": -10.9, "upper_mark_eV": -10.2}, "Gd 5d": {"electrons_per_atom": 1.8, "centre_eV": null, "lower_mark_eV": null, "upper_mark_eV": -1.1}, "Gd 4f": {"electrons_per_atom": 7.1, "centre_eV": -4.24, "lower_mark_eV": -4.3, "upper_mark_eV": -4.2}, "Y 4d": {"electrons_per_atom": 1.7, "centre_eV": null, "lower_mark_eV": null, "upper_mark_eV": -1.1}, "Se 4p": {"electrons_per_atom": 4.9, "centre_eV": -1.43, "lower_mark_eV": -2.5, "upper_mark_eV": -0.5}}, "shares_within_0.3_eV_of_the_valence_band_top_percent": {"Se 4p": 93, "Gd 4f": 2, "Gd 5d": 1, "Y 4d": 1, "the rest": 2}, "shares_within_0.3_eV_of_the_conduction_band_bottom_percent": {"Gd 5d": 42, "Y 4d": 21, "Gd 4f": 16, "Se 4p": 6, "the rest": 15}, "shares_of_the_highest_filled_state_percent": {"Se 4p": 95, "Gd 4f": 3, "the rest": 1}, "shares_of_the_lowest_empty_state_percent": {"Gd 5d": 44, "Y 4d": 31, "Se 4p": 6, "the rest": 19}}, "structure": {"cell": {"a": 4.215, "c": 15.823}, "sites": [["Rb", "2d", "1/3", "2/3", 0.2509], ["Gd", "1a", 0, 0, 0], ["Y", "1b", 0, 0, 0.5], ["Se", "2d", "1/3", "2/3", 0.5983], ["Se", "2d", "1/3", "2/3", 0.8999]], "relaxed_in": "r²SCAN+rVV10", "starting_structure": "a calculated one from the Open Quantum Materials Database"}, "ground_state": {"method": "r²SCAN+rVV10", "program": "our DFT code", "energy_above_hull_meV_per_atom": 2, "magnetic_order": "antiferromagnetic"}, "notes_on_the_results": {"notes": ["Part of Gd 5d lies far down, among the s bands, which pull its lower mark down to −10.8 eV, and can pull its centre too, which comes out at −2.56 eV, so neither is given as a value.", "Part of Y 4d lies far down, among the s bands, which pull its lower mark down to −10.5 eV, and can pull its centre too, which comes out at −2.49 eV, so neither is given as a value.", "The highest energy at which Rb 4p holds most of the states is −10.01 eV, and the next band begins 5.70 eV above that."]}, "run_times": {"this_property": ["Our DFT code, r²SCAN+rVV10 single point with density of states (16 atoms, 144 k-points, 1,352-point k-mesh for the density of states, spin-polarised): 1.8 min on 16 vCPUs (AMD EPYC)."]}}